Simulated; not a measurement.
{"formula": "MgPd3H", "space_group": "Pm-3m", "property": "electric field gradients and quadrupole couplings", "method": {"name": "r²SCAN", "program": "our DFT code", "known_error": "In our tests on 74 crystals, 83 quadrupole couplings of various elements lay typically 10% from the measured ones, and within 25% four times in five, though small ones can be far off."}, "notes": ["The gradients are for atoms at rest. Vzz is the tensor's principal value of largest size. A coupling is the size of eQVzz/h, for the isotope's tabulated quadrupole moment Q (Stone, IAEA, INDC(NDS)-0833, 2021).", "The gradient at Pd is what is left of large parts that cancel. In our repeats of gradients over 0.3 × 10²¹ V/m² that passed our other checks, our DFT code's and VASP's sizes differed by over a quarter at 3 of 36 sites of Pd and 12 of 55 of Pt.", "Our tests had no ²H."], "values": {"sites": {"Mg": {"Vzz_1e21_V_per_m2": 0.0}, "Pd": {"Vzz_1e21_V_per_m2": -3.52, "asymmetry": 0.0, "Vzz_axis": "along ⟨100⟩ (towards a neighbouring H)", "isotope": "105Pd", "quadrupole_coupling_size_MHz": 56.1, "highest_NQR_line_MHz": 16.8}, "H": {"Vzz_1e21_V_per_m2": 0.0}}}, "structure": {"cell": {"a": 3.99}, "sites": [["Mg", "1a", 0, 0, 0], ["Pd", "3c", 0, 0.5, 0.5], ["H", "1b", 0.5, 0.5, 0.5]], "relaxed_in": "r²SCAN", "starting_structure": "a calculated one, made by putting other elements into a structure from the Materials Project or the Crystallography Open Database and relaxing it with the learned potential PET-OMat"}, "ground_state": {"method": "r²SCAN", "program": "our DFT code", "energy_above_hull_meV_per_atom": 0, "magnetic_order": "none"}, "notes_on_the_results": {"notes": ["Among the atoms of Pd, Vzz lies along 3 different directions.", "By Löwdin's projections, Pd's d orbitals hold 9.53 electrons, and dxy + dx²−y² − (dxz + dyz)/2 − dz² is +0.13, with z along the axis of Vzz. These counts move charge from anions to cations, so they compare only between sites with like neighbours, and to about 0.03 electron. A positive imbalance makes Vzz more positive, but uneven p orbitals, which aren't counted, often outweigh it."]}, "run_times": {"this_property": ["Our DFT code, r²SCAN single point with electric field gradients, 2 runs (5 atoms): 11 s (2,916 k-points) and 16 s (6,912 k-points) on 4 vCPUs (Intel Xeon).", "Our DFT code, r²SCAN single point (5 atoms, 1,372 k-points): 11 s on 4 vCPUs (Intel Xeon).", "Together these used 2.5 vCPU-minutes."]}}